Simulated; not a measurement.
{"formula": "FeNi14Si", "space_group": "P4/mmm", "property": "magnetic ground state among collinear orders", "method": {"name": "r²SCAN", "program": "dft", "known_error": "On metals of V to Ni other than oxides and halides in our tests, it told rightly whether a magnet has a net moment or is an antiferromagnet in 82 of 96, made strong magnets' net moments 14% too large on average, and gave moments to 13 of 22 that have no magnetic order. Its competing phases and elements may have used any of our builds. Put on one zero, their energies agreed within 0.13 meV per atom in nine of ten, but about one magnetic run in fifty ended in another state."}, "notes": ["The moments are spins alone, and a site's is that within a sphere whose radius is about 0.4 of its atom's shortest bond.", "A label such as Ni1 counts that element's sites, in the structure's order.", "Moments that are too large can reverse the polarisation's sign, as they do in iron.", "r²SCAN puts the magnetic metals Cr, Fe and Co too low in energy beside many of their compounds, so one that has been made can seem unstable, most of all where that element is among its competing phases.", "In our tests r²SCAN made most magnetic metals' net moments too large, a few by over half. A weak moment can be several times too large, and even a large one may not be real."], "caution": "Some of these results are doubtful; see the notes after them.", "structure": {"cell": {"a": 4.937, "c": 6.948}, "sites": [["Fe", "1a", 0, 0, 0], ["Ni", "1b", 0, 0, 0.5], ["Ni", "1d", 0.5, 0.5, 0.5], ["Ni", "2e", 0, 0.5, 0.5], ["Ni", "2f", 0, 0.5, 0], ["Ni", "8r", 0.2516, 0.2516, 0.2494], ["Si", "1c", 0.5, 0.5, 0]], "relaxed_in": "r²SCAN", "starting_structure": "a calculated one from the Alexandria database"}, "values": {"magnetic_order": "ferromagnetic", "kind_of_order_is_decided_in_this_method": true, "net_moment_μB_per_formula_unit": 11.69, "magnetisation_T": 0.8, "site_moments_μB": {"Fe": 3.12, "Ni1": 0.72, "Ni2": 0.7, "Ni3": 0.77, "Ni4": 0.6, "Ni5": 0.67}, "spin_polarisation_at_fermi_level_percent": -69, "list_of_orders": [{"order": "parallel spins", "energy_meV_per_magnetic_atom": 0}, {"order": "spins opposed in none of the Fe–Fe pairs at 4.94 Å and half at 6.95 Å", "energy_meV_per_magnetic_atom": 14.8}, {"order": "spins opposed in none of the Fe–Fe pairs at 4.94 Å and all at 6.95 Å", "energy_meV_per_magnetic_atom": 29}, {"order": "spins opposed in half of the Fe–Fe pairs at 4.94 Å and none at 6.95 Å", "energy_meV_per_magnetic_atom": 36}, {"order": "spins opposed in all of the Fe–Fe pairs at 4.94 Å and none at 6.95 Å", "energy_meV_per_magnetic_atom": 62}]}, "ground_state": {"method": "r²SCAN", "program": "dft", "energy_above_hull_meV_per_atom": 31}, "notes_on_the_results": {"notes": ["By their coarse meshes of k-points, the list's energies can be several meV off.", "The polarisation is averaged over about 0.1 eV, and is negative since it favours the minority spin.", "This is the lowest state found from nine collinear starts. The list's distances and energies, per Fe or Ni atom, are from rougher runs with fewer k-points, on the structure relaxed from parallel spins. With the two compared states relaxed and with the full k-points, the best other state of short period (spins opposed in none of the pairs at 4.94 Å and all at 6.95 Å) lies 27 meV per Fe or Ni atom higher. An order that turns over less often, as with two layers up and two down, or unevenly, as with one spin in four, lies closer to parallel spins, at +14.8 meV per Fe or Ni atom in the rougher runs, but isn't counted as the best other state. The list leaves out further states, from +47 up."]}}